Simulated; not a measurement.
{"material": "amorphous Hf₇₇Si₂₃ oxynitride with 29% N", "family": "amorphous high-κ oxides", "design": {"base": "Hf", "second": "Si", "second_percent": 23, "third": null, "third_percent": 0, "fourth": null, "fourth_percent": 0, "nitrogen": 29}, "nominal_atomic_percent": {"Hf": 28.03, "N": 18.44, "O": 45.15, "Si": 8.37}, "method": "One cell of this glass, which learned potentials quenched from the melt and DFT then relaxed. One cell's values scatter about the glass's. Springs kept the hot anions from pairing. So fast a quench leaves more disorder than a real glass has, and the composition may really crystallise or unmix. VASP then calculated the cells in r²SCAN+rVV10 at one k-point, without spin. A cell counts as relaxed if no force is over 0.15 eV/Å. A learned potential proposes how the ions follow a strain or a field, and directions in which it slides are pinned. That can leave one cell's modulus a fifth too high. The moduli are Voigt's averages, an upper bound. Neighbours are counted within 1.32 times the cation's usual distance to its three nearest anions, and their means are over the cations. The mean bond length averages each kind of bond's median. The formation energy is from the elements' crystals and molecules, whose runs had their own cutoff and k-meshes, with no correction. The electrons' responses are plain r²SCAN's. The spectrum is of independent electrons on a finer mesh, with the empty bands raised by HSE06's shift. Tauc's line is fitted where α is 30,000 to 200,000 per cm, and no gap is given where it ends well below the cells' lowest transitions. The index is at 633 nm, from ε∞ in a finite field, with that spectrum's dispersion.", "check_against_measurements": {"summary": "Against measurements on dense films and bulk glasses of oxides and oxynitrides, this method's mean error, and its root-mean-square error in a change, were: density 1% low and 5% (45 cases); Young's modulus 18% low and 21% (29 cases); index 1% high and 3% (34 cases); dielectric constant κ 3% low and 37% (76 cases); Tauc gap 13% low and 23% (31 cases, and 1 with no value). Over amorphous materials of all sorts, they were 1% high and 2% for 50 bond lengths, and 1% high and 13% for 53 coordination numbers. No formation energy or thermal conductivity was compared.", "properties": {"density": {"bar": "met", "least_change_taken_as_resolved": "12%"}, "Young's modulus": {"bar": "missed, with an error in a change of 21% (23% among films), against a bar of 11% and 64% for predicting no change", "least_change_taken_as_resolved": "26%"}, "refractive index": {"bar": "missed, with an error in a change of 4.1% among films, against a bar of 3.5% and 19% for predicting no change", "least_change_taken_as_resolved": "7%"}, "dielectric constant κ": {"bar": "missed, with an error in a change of 37% (45% among films), against a bar of 15% and 90% for predicting no change", "least_change_taken_as_resolved": "57%"}, "Tauc gap": {"bar": "missed, with an error in a change of 23%, against a bar of 9% and 39% for predicting no change", "least_change_taken_as_resolved": "26%"}, "mean bond length": {"bar": "missed, with an error in a change of 2.7% among films, against a bar of 2% and 22% for predicting no change", "least_change_taken_as_resolved": "4%"}, "mean coordination number": {"bar": "missed, with an error in a change of 13% (15% among films), against a bar of 10% and 69% for predicting no change", "least_change_taken_as_resolved": "17%"}}}, "atoms_in_the_cell": {"Hf": 28, "N": 18, "O": 45, "Si": 8}, "density_g_per_cm3": 8.282, "youngs_modulus_gpa": 146.779, "mean_coordination": 5.639, "mean_bond_length_angstrom": 2.056, "formation_energy_ev_per_atom": -2.912, "bulk_modulus_gpa": 113.368, "shear_modulus_gpa": 57.147, "failures": [], "structure_from_the_learned_potential": {"cubic_cell_side_angstrom": 10.808, "positions_angstrom": {"Hf": [[7.115, 4.4, 2.29], [3.204, 5.677, 6.63], [6.902, 1.517, 7.366], [3.294, 0.101, 10.771], [10.351, 9.998, 3.143], [1.072, 7.02, 4.197], [3.505, 0.019, 3.32], [2.111, 8.075, 1.189], [9.029, 7.031, 8.974], [6.186, 5.227, 8.982], [6.701, 9.79, 10.211], [8.393, 8.118, 1.425], [1.64, 8.297, 8.438], [9.232, 4.474, 10.658], [10.694, 10.048, 10.673], [6.276, 7.407, 6.946], [3.77, 2.551, 8.781], [9.202, 10.027, 7.216], [3.888, 3.135, 2.487], [4.264, 2.389, 5.646], [10.352, 2.36, 2.176], [6.511, 2.531, 10.764], [1.418, 3.377, 5.122], [7.258, 1.3, 2.543], [1.459, 10.168, 5.853], [6.715, 9.725, 4.442], [9.157, 1.596, 5.081], [7.701, 4.186, 5.598]], "N": [[9.279, 4.962, 8.643], [5.871, 2.81, 1.901], [8.525, 2.895, 1.128], [2.298, 8.181, 5.5], [8.055, 2.961, 3.858], [7.685, 0.177, 5.847], [2.234, 1.423, 9.369], [4.157, 4.06, 4.326], [4.777, 1.148, 7.53], [5.096, 5.428, 2.122], [8.7, 2.697, 6.879], [6.671, 5.311, 4.169], [0.141, 0.655, 1.283], [8.038, 9.536, 2.955], [1.831, 9.345, 10.33], [3.175, 3.565, 6.936], [2.801, 4.36, 1.241], [4.564, 6.647, 5.118]], "O": [[7.221, 7.778, 5.035], [10.2, 10.571, 5.386], [6.967, 5.449, 7.034], [6.16, 2.848, 5.924], [5.369, 9.263, 6.793], [1.145, 1.258, 6.832], [0.156, 4.066, 0.796], [10.726, 2.756, 8.794], [3.573, 0.131, 5.555], [7.099, 4.653, 0.025], [1.726, 5.404, 5.166], [1.548, 10.295, 3.778], [0.3, 9.086, 7.127], [8.275, 6.464, 2.642], [7.637, 0.022, 8.549], [6.599, 8.394, 0.777], [4.781, 6.305, 7.851], [8.778, 9.187, 10.437], [2.078, 6.455, 8.011], [0.115, 3.96, 6.482], [4.677, 9.125, 4.014], [4.569, 4.69, 10.135], [10.734, 7.873, 9.347], [10.671, 8.729, 1.514], [10.372, 8.208, 4.114], [4.707, 1.771, 10.363], [3.362, 6.858, 0.315], [2.845, 9.833, 7.65], [5.674, 0.597, 3.628], [6.894, 7.17, 9.03], [0.95, 3.895, 3.088], [9.028, 6.432, 0.143], [3.301, 9.615, 1.673], [4.777, 9.955, 9.869], [9.029, 5.744, 5.115], [2.81, 7.502, 3.148], [9.173, 0.871, 3.097], [7.005, 0.613, 0.563], [6.402, 3.124, 8.75], [0.965, 6.348, 2.051], [0.121, 2.076, 4.291], [10.5, 0.198, 8.779], [3.41, 1.265, 1.732], [8.366, 8.258, 7.377], [2.902, 1.975, 4.095]], "Si": [[4.995, 5.468, 3.904], [7.922, 6.512, 4.237], [3.665, 7.942, 4.513], [4.022, 5.434, 0.738], [9.906, 3.658, 7.691], [4.223, 10.421, 7.025], [1.282, 4.781, 1.758], [0.818, 1.407, 8.439]]}}, "structure_relaxed_by_dft": {"cubic_cell_side_angstrom": 10.749, "positions_angstrom": {"Hf": [[7.17, 4.299, 2.307], [3.144, 5.678, 6.627], [6.869, 1.47, 7.29], [3.285, 0.122, 10.703], [10.31, 10.033, 3.13], [0.988, 6.949, 4.207], [3.517, 0.001, 3.298], [2.087, 8.065, 1.221], [8.986, 7.068, 8.94], [6.113, 5.256, 8.969], [6.616, 9.517, 10.025], [8.377, 8.067, 1.426], [1.656, 8.242, 8.402], [9.191, 4.41, 10.511], [10.608, 9.982, 10.6], [6.216, 7.382, 6.877], [3.774, 2.632, 8.754], [9.141, 9.981, 7.16], [3.916, 3.103, 2.436], [4.275, 2.366, 5.618], [10.248, 2.393, 2.203], [6.473, 2.483, 10.677], [1.508, 3.339, 5.003], [7.296, 1.064, 2.358], [1.455, 10.098, 5.826], [6.684, 9.72, 4.444], [9.353, 1.75, 5.142], [7.711, 4.196, 5.612]], "N": [[9.289, 5.003, 8.516], [5.913, 2.726, 1.919], [8.466, 2.773, 1.042], [2.273, 8.063, 5.574], [8.38, 3.172, 3.832], [7.709, 0.231, 5.789], [2.235, 1.458, 9.336], [4.044, 4.057, 4.303], [4.742, 1.194, 7.492], [5.069, 5.343, 2.117], [8.545, 2.679, 6.987], [6.638, 5.256, 4.176], [0.043, 0.614, 1.34], [7.97, 9.587, 2.877], [1.808, 9.327, 10.289], [3.132, 3.552, 6.895], [2.749, 4.333, 1.235], [4.555, 6.607, 5.132]], "O": [[7.134, 7.76, 4.963], [10.173, 10.532, 5.36], [6.915, 5.46, 7.048], [6.18, 2.813, 5.782], [5.365, 9.264, 6.768], [1.129, 1.245, 6.789], [0.103, 4.065, 0.815], [10.736, 2.83, 8.713], [3.555, 0.143, 5.537], [7.08, 4.603, 0.006], [1.588, 5.361, 5.275], [1.595, 10.141, 3.751], [0.291, 9.043, 7.12], [8.234, 6.445, 2.64], [7.584, 10.73, 8.477], [6.551, 8.302, 0.806], [4.718, 6.324, 7.849], [8.715, 9.026, 10.3], [2.029, 6.358, 8.068], [10.621, 3.62, 6.168], [4.636, 9.066, 4.042], [4.506, 4.651, 10.097], [10.707, 7.843, 9.341], [10.566, 8.687, 1.505], [10.298, 8.201, 4.1], [4.656, 1.75, 10.334], [3.33, 6.844, 0.338], [2.819, 9.796, 7.626], [5.681, 0.568, 3.556], [6.807, 7.265, 9.012], [0.897, 3.943, 3.107], [8.988, 6.345, 0.13], [3.35, 9.551, 1.647], [4.721, 9.881, 9.731], [8.993, 5.813, 5.149], [2.756, 7.453, 3.184], [9.107, 0.94, 3.221], [6.932, 0.495, 0.446], [6.22, 3.161, 8.69], [0.926, 6.343, 2.06], [0.344, 1.904, 4.154], [10.416, 0.26, 8.747], [3.357, 1.262, 1.717], [8.314, 8.201, 7.29], [2.951, 1.948, 4.047]], "Si": [[4.962, 5.43, 3.897], [7.869, 6.491, 4.225], [3.625, 7.885, 4.54], [3.973, 5.414, 0.76], [9.826, 3.638, 7.616], [4.195, 10.401, 7.025], [1.245, 4.781, 1.75], [0.833, 1.424, 8.401]]}}, "run_times": ["melt and quench on the learned potential PET-MAD-S 1.6 (with VASP's single points, to correct its pressure), 6 runs (96 to 99 atoms): 6,655 to 10,117 s each on 4 vCPUs (AMD EPYC).", "r²SCAN+rVV10 relaxation in VASP, 6 runs (96 to 99 atoms): 291 to 3,542 s each on 16 vCPUs (AMD EPYC, Intel Xeon).", "r²SCAN response to a field in VASP, 4 runs (96 to 99 atoms): 1,149 to 2,459 s each on 16 vCPUs (AMD EPYC, Intel Xeon).", "r²SCAN+rVV10 force constants in VASP, 4 runs (96 to 99 atoms): 609 to 772 s each on 16 vCPUs (AMD EPYC).", "r²SCAN+rVV10 elastic constants in VASP, 6 runs (96 to 99 atoms): 822 to 2,411 s each on 16 vCPUs (AMD EPYC).", "HSE06 levels in VASP, 4 runs (96 to 99 atoms): 136 to 252 s each on 16 vCPUs (AMD EPYC, Intel Xeon).", "r²SCAN optical spectrum in VASP, 4 runs (96 to 99 atoms): 475 to 1,204 s each on 16 vCPUs (AMD EPYC, Intel Xeon)."]}